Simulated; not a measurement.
{"series": "HfF4* + H* → HfF3* + HF*, on the clean faces of conductors", "what_changes": "the face", "about": "These values are gathered from the members' own records, and the series may have further members that aren't given here. A pair of members is compared in the methods that have both. The methods disagree on it if two put it in opposite orders, each by more than any stated margin, and it's otherwise too close to tell if one is within that margin. Signs are counted likewise. A percentage is null where the mean size is within the margin. Agreement between methods doesn't show that they're right.", "quantities": [{"quantity": "the barrier, as the rise from the reactants to the highest of them, the top and the products, in eV", "methods_and_checks": ["Plane-wave PAW DFT. rev-vdW-DF2 made the structures and vibrations, from starts that learned potentials proposed, and r²SCAN+rVV10, optB88-vdW and RPBE are single points on those structures. optB88-vdW is close kin to rev-vdW-DF2, so their agreement shows little, and RPBE has no dispersion, so it binds large fragments too weakly. A star marks what is adsorbed. Each fragment is alone in its cell on a clean face, where a film that grows is crowded and rough. Energies are electronic, with no zero-point energy unless they say so. Against 15 barriers of small molecules on Ru, Rh, Ir and NiAl, derived from measurements (three are those of functionals that match molecular beams, one of them RPBE), the mean absolute error was 0.41 eV (46% of the mean size) in rev-vdW-DF2, 0.50 (55%) in r²SCAN+rVV10, 0.35 (39%) in optB88-vdW and 0.16 (18%) in RPBE. On average rev-vdW-DF2 put the 7 from the gas 0.56 eV (77%) too low, the 5 splittings on the surface 0.29 eV (31%) too low and the 3 recombinations 0.28 eV (22%) too high. In rev-vdW-DF2, 29 differences between them of over 0.2 eV (0.87 on average) were 58% off, and 86% had the right sign. So rev-vdW-DF2 missed our pass mark (0.2 eV and 25%, with differences under 50% off and 85% right in sign). RPBE met it. Trends between faces are barely tested. No measured case had a halogen, a precursor or a large ligand, or was on Mo or a silicide. In all 26 whole reactions that were checked against tabulated enthalpies (of metal halides, carbonyls and RuO₄), all four methods put the way from the gaseous precursor to the film too far uphill, by a mean 1.6 to 1.9 eV a molecule (47% to 57% of the mean size). Their spread doesn't show this error, and how it's shared among the steps is unknown."], "members": [{"member": "HfN(100)", "note": "On the lowest proposed path DFT couldn't converge this step's saddle, so the barrier is only an estimate, which may be too high or too low. No minimum was found for HF on this face, so the barrier leaves out the products. With HF as a gas they lie 3.16 eV above the reactants in rev-vdW-DF2, and 0.49 eV above this top, so freeing it takes at least that much more. The minimum just before the top, with the reactants side by side, lies 0.29 eV below them apart, so the barrier from there is that much higher.", "rev-vdW-DF2": 2.67, "r²SCAN+rVV10": 3.04, "optB88-vdW": 2.84, "RPBE": 2.6}, {"member": "HfSi(210)", "rev-vdW-DF2": 2.16, "r²SCAN+rVV10": 2.34, "optB88-vdW": 2.23, "RPBE": 1.7}], "agreement": {"margin": 0.05, "all methods but RPBE": {"on_each_member's_sign": {"agree": 2, "disagree": 0}, "on_each_pair's_order": {"agree": 1, "disagree": 0}}, "all methods": {"on_each_member's_sign": {"agree": 2, "disagree": 0}, "on_each_pair's_order": {"agree": 1, "disagree": 0}}, "r²SCAN+rVV10 against rev-vdW-DF2": {"on_each_member's_sign": {"agree": 2, "disagree": 0}, "on_each_pair's_order": {"agree": 1, "disagree": 0}, "mean_difference": 0.275, "mean_absolute_difference_as_percent_of_the_mean_size": 11.4, "mean_absolute_difference_in_changes_between_members_as_percent_of_their_mean_size": 37.3}, "optB88-vdW against rev-vdW-DF2": {"on_each_member's_sign": {"agree": 2, "disagree": 0}, "on_each_pair's_order": {"agree": 1, "disagree": 0}, "mean_difference": 0.12, "mean_absolute_difference_as_percent_of_the_mean_size": 5.0, "mean_absolute_difference_in_changes_between_members_as_percent_of_their_mean_size": 19.6}, "RPBE against rev-vdW-DF2": {"on_each_member's_sign": {"agree": 2, "disagree": 0}, "on_each_pair's_order": {"agree": 1, "disagree": 0}, "mean_difference": -0.265, "mean_absolute_difference_as_percent_of_the_mean_size": 11.0, "mean_absolute_difference_in_changes_between_members_as_percent_of_their_mean_size": 76.5}}}]}